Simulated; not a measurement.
{"formula": "C24H16Cl4I2N4O4Ru2", "space_group": "P-1", "property": "refractive index and optical absorption", "method": {"name": "r²SCAN+rVV10 by independent particles, moved to HSE06's gap, without excitons, local fields, phonons or spin–orbit coupling", "program": "dft", "known_error": "In our tests on three crystals of molecules or rare-gas atoms the refractive index was 6 to 9% too high, partly because their relaxed cells are denser than the measured ones."}, "notes": ["If p, d or f levels of I form a band edge, spin–orbit coupling mixes them, which can brighten a weak or forbidden transition, though not one that parity forbids, and can shrink the spread between polarisations.", "If this gap lies between the filled and the empty d levels of Ru, excitations within that shell can absorb light far below it.", "The onsets rest on HSE06's gap, which is too narrow in such crystals, and leave out excitons, which lower a real edge and so take back much of that error, or reverse it. In our two tests, that gap lay 0.3 and 0.4 eV above the measured edge of absorption.", "Coordinates of k are in the reciprocal axes of the conventional cell.", "The remaining notes are on the crystal's structure and ground state.", "In a crystal of molecules, the gap in r²SCAN+rVV10 was typically 35 to 45% narrower than by G₀W₀ in our tests."], "caution": "Some of these results are doubtful; see the notes after them.", "structure": {"cell": {"a": 6.629, "b": 9.339, "c": 12.88, "alpha": 71.04, "beta": 80.44, "gamma": 84.08}, "sites": [["N", "2i", 0.0863, 0.2748, 0.1627], ["N", "2i", 0.4081, 0.2022, 0.2701], ["H", "2i", 0.0816, 0.6087, 0.2102], ["H", "2i", 0.1269, 0.7912, 0.9114], ["H", "2i", 0.2288, 0.3447, 0.8826], ["H", "2i", 0.2445, 0.806, 0.5664], ["H", "2i", 0.337, 0.5521, 0.9421], ["H", "2i", 0.3366, 0.5563, 0.2862], ["H", "2i", 0.3787, 0.9624, 0.6582], ["H", "2i", 0.3842, 0.5365, 0.5988], ["Ru", "2i", 0.2757, 0.0717, 0.1942], ["C", "2i", 0.0338, 0.5223, 0.1819], ["C", "2i", 0.0837, 0.7007, 0.8854], ["C", "2i", 0.1298, 0.9645, 0.1343], ["C", "2i", 0.1453, 0.3842, 0.1973], ["C", "2i", 0.1409, 0.452, 0.8689], ["C", "2i", 0.2014, 0.5659, 0.9025], ["C", "2i", 0.3245, 0.3445, 0.2559], ["C", "2i", 0.3653, 0.7589, 0.6168], ["C", "2i", 0.4009, 0.4417, 0.3003], ["C", "2i", 0.4411, 0.8478, 0.6676], ["C", "2i", 0.4437, 0.6108, 0.6347], ["C", "2i", 0.458, 0.9029, 0.2294], ["O", "2i", 0.0308, 0.8936, 0.1067], ["O", "2i", 0.43, 0.2005, 0.7465], ["I", "2i", 0.0085, 0.656, 0.4542], ["Cl", "2i", 0.0578, 0.991, 0.3679], ["Cl", "2i", 0.4913, 0.1941, 0.0251]], "relaxed_in": "r²SCAN+rVV10", "starting_structure": "a measured one from the Crystallography Open Database"}, "values": {"refractive_index_at_long_wavelengths": 1.95, "electronic_permittivity": 3.81, "refractive_index_at_589_nm": 2.05, "refractive_index_at_589_nm_by_polarisation": {"at 39° from c": 1.77, "at 30° from a": 2.09, "nearly perpendicular to the ac plane": 2.26}, "birefringence_at_long_wavelengths": 0.399, "birefringence_at_589_nm": 0.49, "abbe_number": 12, "onset_of_direct_absorption_at_1_per_μm_eV": 3.21, "onset_above_band_gap_eV": 0.04, "onset_of_direct_absorption_at_10_per_μm_eV": 3.35, "direct_absorption_at_589_nm_per_μm": 0, "efficiency_of_an_ideal_solar_cell_0.5_μm_thick_by_direct_absorption_percent": 2.6}, "ground_state": {"method": "r²SCAN+rVV10", "program": "dft", "energy_above_hull_meV_per_atom": 210, "magnetic_order": "none"}, "notes_on_the_results": {"notes": ["Every transition is moved up by 0.90 eV, which makes the least direct gap 3.20 eV, as in HSE06. The band gap in HSE06 is 3.17 eV, and without phonons nothing is absorbed between the two.", "The transition across r²SCAN+rVV10's least direct gap, at the zone-boundary point k = (0.5, 0.5, 0), is weak: its Kane energy 2|p|²/m is 0.06 eV, as a mean over polarisations. The first transition at that point whose mean Kane energy is 1 eV or more lies 0.30 eV higher.", "Some polarisation reaches 1 per μm at 3.20 eV, and at 3.30 eV all of them do, a spread of 0.11 eV. The first polarisation lies at 8° from a and the last at 30° from c, 85° apart.", "Up to 10 eV, the mean ε₂, smoothed by 0.1 eV, has peaks of 2.7 at 3.6 eV, 6.1 at 4.4 eV, 4.5 at 6.4 eV and 2.9 at 7.8 eV.", "Sunlight (AM1.5G) offers 1.2 mA/cm² above the band gap of 3.17 eV, of which a film 500 nm thick on a mirror, with no reflection at its front, absorbs 1.0. With only the radiative loss of a perfect absorber with that gap, a film's efficiency would be 2.6%.", "Spin–orbit coupling, which is left out, narrows the least direct gap by 0.14 eV, and may move the onsets by as much."]}, "run_times": {"this_property": ["HSE06 single point with band energies (56 atoms, 12 k-points, bands at 5 k-points): 54 s on 32 vCPUs (Intel Xeon).", "r²SCAN+rVV10 single point with independent-particle optics (56 atoms, 30 k-points, 296 bands, k·p interpolation between the k-points): 41 s on 16 vCPUs (AMD EPYC).", "r²SCAN+rVV10 single point with independent-particle optics (56 atoms, 30 k-points, 1 k-point for the optics, 88 empty bands): 76 s on 16 vCPUs (Intel Xeon).", "Together these used 60 vCPU-minutes."]}}